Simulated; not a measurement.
{"formula": "MgSiO3", "space_group": "C2/c", "property": "quasiparticle band gap", "method": {"name": "G₀W₀ from r²SCAN, without phonons or spin–orbit coupling", "program": "dft", "known_error": "In our tests on 11 crystals to which it gave over 7 eV, G₀W₀ from r²SCAN missed the measured band gap by 0.45 eV on average and by up to 0.9, and was too wide in all five oxides and too narrow in three of four fluorides."}, "notes": ["Excitons absorb light below this gap: by some tens of meV in a covalent semiconductor, by up to several tenths of an eV in an oxide, and by 1 to 4 eV where molecular ions or separate groups, such as NO₂⁻ or VO₄³⁻, hold them.", "The DFT code gives the quasiparticle levels, and our own scripts extrapolate them in plane waves and k-points and interpolate them onto a denser mesh of k-points.", "Coordinates of k are in the reciprocal axes of the conventional cell."], "caution": "Some of these results are doubtful; see the notes after them.", "structure": {"cell": {"a": 10.064, "b": 8.719, "c": 5.309, "beta": 112.5}, "sites": [["Mg", "4e", 0, 0.0976, 0.25], ["Mg", "4e", 0, 0.7378, 0.25], ["Si", "8f", 0.2081, 0.4097, 0.2039], ["O", "8f", 0.1183, 0.0931, 0.6647], ["O", "8f", 0.1222, 0.2521, 0.1579], ["O", "8f", 0.1513, 0.4709, 0.8827]], "relaxed_in": "r²SCAN", "starting_structure": "a calculated one from the Materials Project"}, "values": {"band_gap_eV": 8.26, "gap_type": "indirect", "valence_top_at": "zone-boundary point k = (1, 0, 0)", "conduction_bottom_at": "Γ", "least_direct_gap_eV": 8.42, "least_direct_gap_at": "Γ", "numerical_error_eV": 0.1, "quasiparticle_weight_at_valence_top": 0.81, "quasiparticle_weight_at_conduction_bottom": 0.87, "gap_between_the_same_states_in_r²SCAN_eV": 5.49, "gap_between_the_same_states_with_bare_exchange_eV": 15.2}, "measured": ["Measured on MgSiO3 (enstatite, Pbca): band gap 8.8 eV (300 K, normal-incidence specular reflectance)."], "ground_state": {"method": "r²SCAN", "program": "dft", "energy_above_hull_meV_per_atom": 7, "band_gap_eV": 5.49, "magnetic_order": "none"}, "notes_on_the_results": {"notes": ["Those differ slightly, which adds to the error of any difference between the runs, and can by itself fail a check.", "On 32 k-points, with the screening and the empty bands cut off at 100 eV, G₀W₀'s gap is an unconverged 7.62 eV. Extrapolating the mesh, from 16 and 32 points, changes that by −0.01 eV. Extrapolating the basis, by runs with harder PAW files and cutoffs of up to 260 eV on a coarser mesh, and by a remainder that is fitted to higher cutoffs in small cells, changes it by +0.64 eV. The numerical error is about ±0.10 eV, mostly from the basis.", "Leaving out phonons usually makes so wide a gap wider than the real one, but G₀W₀ itself can fall short here, and the two errors then partly cancel: against measured gaps with the phonons' narrowing removed, G₀W₀ from r²SCAN was 0.3 eV too narrow in MgO and 0.9 in LiF.", "The remaining notes are on the crystal's structure and ground state.", "The crystal lies 7 meV per atom above another structure of this formula, a measured one (COD 1548551) in space group P2_1/c."]}, "run_times": {"this_property": ["G₀W₀@r²SCAN quasiparticle energies with their ground state, 2 runs (20 atoms, 553 bands, 100 eV screening cutoff): 11 s (4 k-points) and 33 s (16 k-points) on 4 vCPUs (AMD EPYC).", "G₀W₀@r²SCAN quasiparticle energies with their ground state (20 atoms, 32 k-points, 553 bands, 100 eV screening cutoff): 21 s on 16 vCPUs (AMD EPYC).", "G₀W₀@r²SCAN quasiparticle energies with their ground state, 2 runs (20 atoms, 4 k-points): 1.9 min (590 bands, 105 eV screening cutoff) and 3.7 min (1,100 bands, 165 eV screening cutoff) on 4 vCPUs (AMD EPYC).", "G₀W₀@r²SCAN quasiparticle energies with their ground state (20 atoms, 4 k-points, 2,113 bands, 260 eV screening cutoff): 6.4 min on 16 vCPUs (AMD EPYC).", "Together these used 2.2 vCPU-hours."]}}